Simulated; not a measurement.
{"formula": "Zr5Sn3Si", "space_group": "P6_3/mcm", "property": "surface energy and work function", "of": {"face": "(0 0 0 1)", "terminations": ["ZrSi (out of Zr2Si), with Zr3Sn3 at 1.47 Å beneath it as cut", "Zr (out of Zr2Si), with Zr3Sn3 at 1.47 Å beneath it as cut"]}, "method": {"name": "r²SCAN on a slab", "program": "dft", "known_error": "In our r²SCAN tests, work functions were 0.2 eV too low on average and up to 0.7 (37 faces of 16 crystals), and five elements' mean surface energies within 21% of measurement; compounds' are untested."}, "notes": ["The surface stress is rough: in our test on one face of a metal, it went from 0.8 to 1.9 N/m with the mesh and the thickness.", "The cut shares one plane's atoms unevenly between the two sides, and a face that ends in a whole plane can have very different values.", "The cut breaks 21.5 Zr–Zr (2.94 to 3.69 Å), 18.4 Zr–Sn (3.04 to 3.17 Å), 4.6 Sn–Sn (3.46 Å) and 4.6 Zr–Si (2.67 Å) bonds per nm², for the two new faces together.", "The slab's two sides differ, so its energy and stress are their means, and any pair of numbers is in the order of the terminations.", "The slab is bare and stoichiometric. A learned potential (PET-OMat) chose its cut and starting positions, from which r²SCAN relaxed it, with its middle held. A reconstruction may have been missed, and no other thickness was tried.", "The values leave out spin–orbit coupling."], "values": {"mean_surface_energy_J_per_m2": 1.73, "work_function_eV": [3.56, 3.34], "mean_tensile_surface_stress_averaged_over_directions_N_per_m": 0.9, "outer_atoms_move_out_from_slab_middle_A": [{"Zr": -0.21, "Si": -0.25}, {"Zr": -0.2}]}, "structure": {"cell": {"a": 8.677, "c": 5.875}, "sites": [["Zr", "4d", "1/3", "2/3", 0], ["Zr", "6g", 0.2575, 0, 0.25], ["Sn", "6g", 0.6051, 0, 0.25], ["Si", "2b", 0, 0, 0]], "relaxed_in": "r²SCAN", "starting_structure": "a calculated one from the Materials Project", "slab": {"atoms": 36, "thickness_A": 11.8, "surface_cell": {"a": 8.68, "b": 8.68, "gamma": 120.0}}}, "ground_state": {"method": "r²SCAN", "program": "dft", "energy_above_hull_meV_per_atom": 0, "magnetic_order": "none"}, "notes_on_the_results": {"notes": ["Another cut of this face gives 1.73 J/m², as the mean of its two sides.", "Another cut of this face gives 1.71 J/m²."]}, "run_times": {"this_property": ["The learned potential PET-OMat, first guess at the structure, which DFT may not use (18 atoms): 9 s on 4 vCPUs (Intel Xeon).", "The learned potential PET-OMat, screening and relaxations of candidate slabs, 4 runs: from 54 s (at most 112 atoms, 1 face) to 4.2 min (at most 112 atoms, 11 faces) on 16 vCPUs, summing to 8.2 min.", "r²SCAN relaxation in a fixed cell, 6 runs (cell with vacuum): from 32 s (36 atoms, 25 k-points, 5 steps) to 5.3 min (108 atoms, 12 k-points, 8 steps) on 16 vCPUs (AMD EPYC), summing to 13 min.", "r²SCAN single point, 11 runs: from 21 s (18 atoms, 588 k-points) to 4.4 min (108 atoms, 24 k-points, cell with vacuum) on 16 vCPUs (AMD EPYC), summing to 17 min.", "Together these used 10 vCPU-hours.", "These runs were for 6 cuts of its faces together."]}}